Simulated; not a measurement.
{"title": "Selective deposition: MoO₂Cl₂ [dichlorodioxomolybdenum] on a layer of the inhibitor triazole [1,2,4-triazole] on bare Mo(110)", "layer": {"each_molecule_binds_by": "triazole → C₂H₃N₃*", "molecules_in_the_full_cell": 4, "molecules_per_nm2": 2.6, "note": "The layer is taken as given here, whether or not it would form and last at a process's temperature."}, "notation": "A star marks what is bound to the surface, and an inhibitor's group is written as its formula in square brackets.", "series": [{"series": "Selective deposition: MoO₂Cl₂ [dichlorodioxomolybdenum] on a layer of triazole [1,2,4-triazole] on each surface", "what_changes": "the surface"}, {"series": "Selective deposition: each precursor on a layer of triazole [1,2,4-triazole] on bare Mo(110)", "what_changes": "the precursor"}, {"series": "Selective deposition: MoO₂Cl₂ [dichlorodioxomolybdenum] on a layer of each inhibitor on bare Mo(110)", "what_changes": "the inhibitor"}], "method": {"slab": "The slab was cut from the bulk crystal, with 4 atomic layers. The lowest 2 are held at the bulk's places. Its pattern was then repeated in a wider cell. Learned potentials proposed the layer's packing. For this record DFT relaxed all but the 44 held atoms of the slab's 120 (Mo₈₈C₈H₁₂N₁₂), in a periodic cell of 12.96 by 13.34 Å at 117° (1.54 nm²) that is 25 Å high. Those atoms and that height are the full layer's.", "dft": "Plane-wave PAW DFT, with a cutoff of 540 eV (around which the plane waves fade out), a 2×2 mesh of k-points shifted from Γ by 0.5 and 0.5 of a step, Gaussian smearing of 0.2 eV and a dipole correction. Each gas is one molecule in a box, at the same cutoff. Structures were converged on r²SCAN+rVV10's own forces, to 0.05 eV/Å, or at worst 0.1, unless a doubt says otherwise, by our optimiser, in which a learned potential only chooses the next point. Each energy is then a single point with a search for lower electronic states, magnetic ones included. The values in optB88-vdW and rev-vdW-DF2 are such single points on r²SCAN+rVV10's structures, and not those methods' own minima or saddles.", "search": "The structures were proposed by the potential PET-MAD (PET-MAD-S 1.6, learned from r²SCAN without spin), with D3(BJ) added. For binding, the whole precursor was dropped on the layer from up to 32 starts, and the lowest were briefly annealed with the layer. A reaction's own start counts as bound too, unless the potential's way in to it has a hump that would hinder it. A lower start behind such a hump is noted, or listed as a reaction if it binds by over 1.8 eV. Each search's energies count from the lowest, in DFT, of a few forms of the layer alone, among them any lower one that it had itself made. These reactions were searched, unless a note says otherwise: the sort that is fastest on the clean face and up to two others, at the roomiest places that the layer leaves, and the likeliest of a few sorts of attack on the inhibitor. For each, the precursor was lowered into the layer from up to 32 starts, held with its bonds half made, and annealed. The lowest structures were climbed to saddles, or scanned along those bonds. Where the top was low, the precursor was also drawn back out by stages, to look for a higher point on its way in. DFT then converged the best path's top and its products, but didn't follow the path between them. A saddle has a negative curvature in DFT along the reacting bonds, and may have soft unstable motions besides. Where none was reached, the top is a structure that springs held, without the springs' energy, which can lie above or below the true saddle. Where the way in has a top too, the values are for the one whose free energy at 500 K is estimated to be higher, and each rate takes whichever is higher by its own method and temperature. A second learned potential also annealed some of the best structures, and its structure is used where DFT found that clearly lower. A lower pose or path, or another reaction altogether, may exist.", "states": "All of these are r²SCAN+rVV10's, unless a key names another method. An atom's number is its place in the cell, and a bonded neighbour is any atom within about 1.3 times the sum of the covalent radii, which at a saddle can be a mere contact. Energies count from the surface before the step, with any arriving gas far away. Atoms' moments are Hirshfeld's. The dipole is the whole cell's, and is positive where its positive end is on top. The room above a site is the mean distance to the inhibitors' nearest heavy atom from points 1.5, 3 and 4.5 Å above it, each counted up to 6 Å. Positions are those of the precursor and the atoms that hold it, with the vacuum along +z.", "rates": "Rates are by transition-state theory, from each named method's energies on r²SCAN+rVV10's structures, with a value for each temperature. The spread is the range of the methods' logarithms. rev-vdW-DF2 and optB88-vdW are close kin, so their agreement shows little. Gases are ideal, with their translation, rigid rotation, symmetry number and spin. Vibrations from the clean face are r²SCAN+rVV10's harmonic ones for the same sort of state without the inhibitor, so they leave out any entropy that crowding takes. Estimated vibrations come from a rule of ours, which turns a gas's rigid motions into soft vibrations and is fitted to calculated ones, so their prefactors are only typical ones. On 919 calculated states, most of them outside that fit, it misses the free energy's thermal part by 12% on average (about 13-fold in a rate at 280 °C), and by far more with bulky ligands, so it's shifted to match a like calculated state where there is one. Every site is taken to cover 0.2 nm², to match the calculated one, to ignore its neighbours and to trap each molecule that strikes it while it's empty. Desorption follows from that by detailed balance. “At once” marks a constant over kT/h, about 10¹³ s⁻¹, where this theory fails and no spread is given. A reaction's rate is how fast an unreacted site is converted for good, if that were its only reaction. A product can fall back until its by-product leaves, or until a further step uses it up, which is assumed to take a second. Only the time that a site spends unreacted is counted, so a rate can exceed that step's. A reaction with no barrier, whose product lies below the bound molecule, is taken straight from the gas, with no wait as that molecule, so its rate is an upper limit. The rate includes the wait for a molecule, so it can't exceed the collisions, and methods that all reach that limit may still differ on the barrier. Tunnelling, other conformers and a weakly bound molecule's free gliding are left out, so the spread isn't the whole error. These are single steps on an ideal face, and not rates of growth."}, "known_errors": ["This method's transition states missed our check against measurements: r²SCAN+rVV10 put 18 of 19, mostly of small molecules on silicon and metals, lower against the gas than experiments do, and was off by 0.38 eV on average (76% of their mean size, or 3.7 decades in a rate at 250 °C), and rev-vdW-DF2 by 0.30 eV (59%). A second check judged r²SCAN+rVV10's mean errors by pass marks that we fixed beforehand. Its measurements are mostly of small molecules, and its desorptions mostly of weakly bound ones, near 200 K. The 55 free-energy barriers to desorption from metals were 22% off, mostly too high, which passes, but is no better than guessing one value for all (rev-vdW-DF2 was 30% off, mostly too low, and misses). Without Au and Ag r²SCAN+rVV10's error is 32%, which would miss. The 31 on bare oxides and graphite were 18% off, which passes (rev-vdW-DF2 was 29% off, and misses). The 20 prefactors of desorption were 1.5 decades off, mostly too high, which only just passes, but is no better than guessing one value for all. The 16 free-energy barriers to a first reaction on metals were 26% off, mostly too low, which misses (rev-vdW-DF2 was 26% off, mostly too low, and misses). The 14 free-energy barriers to a layer's decomposition on metals were 51% off, mostly too high, which misses, and is no better than guessing one value for all (rev-vdW-DF2 was 50% off, and misses). The worst was four times too high, in a perfect layer that left its fragments no free site, and 3 more layers gave no value. The 10 chances that a precursor reacts at a collision were 4.2 decades off, too high in 8, which misses, and is no better than guessing one value for all (rev-vdW-DF2 was 4.0 decades off, too high in 8, and misses). About half of those references are our estimates from the dose that saturates a face, whereas the calculation is for its best site. The 12 chances that H₂ or CH₄ reacts at a collision with a metal were 1.6 decades off, too high in 12, which passes (rev-vdW-DF2 was 1.0 decades off, too high in 10, and passes). The 43 full layers' densities were 27% off, which misses. On metals the outcome was right for 42 of 43 molecules that react on heating, and 18 of 27 that leave whole, which misses. Another 5 of its slowest cases hadn't ended. No rate was checked for a precursor of Mo, Ru or Hf, on a native oxide, or for any precursor on a layer.", "The layer is one packing in a small periodic cell, on an ideal slab, and a missing molecule repeats in every cell. A real layer has a range of gaps, and boundaries and dirt, and can spread aside to make room. A co-reactant can also change it, as by hydrolysing a silane's remaining ligands. So these numbers don't say whether a real film grows. No barrier in a layer has been checked against a measurement.", "Forty cases on layers were searched again, from another seed and with twice the effort. In r²SCAN+rVV10, 76 bound states moved by 0.06 eV on average (5% of the binding), and three were lower by 0.2 to 0.9 eV. 126 reactions' tops moved by 0.15 eV (13% of their mean distance from the gas's level): 12 were lower by 0.2 to 1.3 eV, and 14 higher by 0.2 to 1.0. So the fastest rate at 250 °C moved over a hundredfold on 17 of 75 faces. Both searches share their potentials and their rules for sites, and can miss the same path.", "Outside the rates, energies are electronic ones, extrapolated to no smearing, with no zero-point, thermal or entropy terms and no spin–orbit coupling. They hold for this slab and coverage, and the slab's size wasn't varied for this case.", "These are calculated steps on ideal slabs, and no forecast of whether or where a film grows, even where the methods agree. A rule that we built on such steps called 22 of 50 published cases of selective deposition rightly (44%), where always saying “no selectivity” gets 25."], "on_the_full_layer": {"the_layer_alone": {"room_above_the_roomiest_site_Å": 2.8, "work_function_eV": 3.49, "dipole_e_Å": 1.13}, "binding": {"value": {"quantity": "adsorption energy of the whole precursor, which is negative where it binds", "eV": {"r²SCAN+rVV10": -2.82, "optB88-vdW": -2.56, "rev-vdW-DF2": -2.46}, "agreement": "The slab's 3 methods with dispersion agree on the sign, and span 0.36 eV, or 13% of r²SCAN+rVV10's value."}, "held_by": "bonding of its Mo to an inhibitor's N, bonding of its O to the face's Mo and bonding of its Mo to the face's Mo", "shortest_distances_Å": {"its Mo to the face's Mo": 2.84, "its O to the face's Mo": 2.05, "its Mo to an inhibitor's N": 2.09}, "height_of_its_Mo_above_the_undisturbed_layer's_highest_heavy_atom_Å": 0.6, "bader_charge_of_the_bound_molecule_e": -0.89}, "reactions": [{"sort": "scission of its Mo–Cl bond", "equation": "MoO₂Cl₂ → MoO₂Cl* + Cl*", "outcome": "DFT converged a saddle, which in the learned potential leads from the whole precursor to the products. On the way in between the inhibitors, the potential found no hump that lay above both its own top of the reaction and a level 1.1 eV under the gas.", "values": [{"quantity": "energy of the saddle, from the layer and the gas apart", "eV": {"r²SCAN+rVV10": -1.47, "optB88-vdW": -1.22, "rev-vdW-DF2": -1.17}, "agreement": "The slab's 3 methods with dispersion agree on the sign, and span 0.30 eV, or 20% of r²SCAN+rVV10's value."}, {"quantity": "barrier, from the bound precursor to the saddle", "eV": {"r²SCAN+rVV10": 1.35, "optB88-vdW": 1.34, "rev-vdW-DF2": 1.29}, "agreement": "The slab's 3 methods with dispersion span 0.06 eV, or 4% of r²SCAN+rVV10's value."}, {"quantity": "reaction energy with all the products on the surface, from the layer and the gas apart", "eV": {"r²SCAN+rVV10": -2.97, "optB88-vdW": -2.66, "rev-vdW-DF2": -2.65}, "agreement": "The slab's 3 methods with dispersion agree on the sign, and span 0.32 eV, or 11% of r²SCAN+rVV10's value."}], "states": [{"state": "the reaction's top", "energy_eV": -1.47, "lengths_Å": {"Mo121–Cl124": 3.42, "Cl124–Mo70": 2.59}, "height_of_its_Mo_above_the_undisturbed_layer's_highest_heavy_atom_Å": 0.4, "bonded_neighbours_Å": {"Mo70": "N117 2.19, N114 2.20, Cl124 2.59, C113 2.69, 10 Mo at 2.71 to 3.31", "Mo121": "O122 1.67, O123 2.00, N117 2.04, Cl125 2.33, Mo80 2.67", "Cl124": "Mo70 2.59, Mo73 2.92"}, "bader_charges_e": {"Mo70": 0.62, "Mo121": 2.02, "Cl124": -0.64}, "moments_muB": {"cell": 0.32, "Mo70": 0.01, "Mo121": 0.26, "Cl124": 0.01}, "work_function_eV": 4.08, "dipole_e_Å": 0.63}, {"state": "the products on the surface", "energy_eV": -2.97, "lengths_Å": {"Mo121–Cl124": 4.6, "Cl124–Mo70": 3.57}, "height_of_its_Mo_above_the_undisturbed_layer's_highest_heavy_atom_Å": 0.1, "bonded_neighbours_Å": {"Mo70": "N114 2.18, N117 2.20, C113 2.64, 11 Mo at 2.69 to 3.30", "Mo121": "O122 1.69, O123 2.02, Cl125 2.35, N117 2.41, Mo74 2.72, Mo80 2.80, Mo85 2.98, Mo70 3.30", "Cl124": "Mo73 2.49, Mo69 2.51"}, "bader_charges_e": {"Mo70": 0.51, "Mo121": 1.68, "Cl124": -0.6}, "work_function_eV": 4.22, "dipole_e_Å": 0.51}], "positions_Å": {"the reaction's top": "Mo70 3.38 6.04 12.89; Mo73 1.19 8.01 12.72; Mo80 3.07 3.29 12.62; Mo81 2.62 0.54 12.74; Mo85 0.42 2.69 12.74; N117 4.23 4.44 14.12; Mo121 2.84 3.50 15.28; O122 3.93 2.68 16.24; O123 2.01 2.17 14.04; Cl124 2.38 6.89 15.13; Cl125 1.02 3.76 16.71"}}], "not_searched": ["No further reaction was searched, since in the learned potential the precursor reacts freely with the face itself."], "rates": {"celsius": [250, 400, 550], "gas_pressure_Pa": 10, "log10_collisions_with_a_site_per_second": [4.2, 4.2, 4.1], "the_whole_molecule": {"vibrations": "estimated", "entropy_of_adsorption_J_per_mol_K_at_400_C_and_1_bar": -196, "desorption": {"log10_prefactor_per_second_at_400_C": 18.2, "arrhenius_activation_energy_eV_at_400_C": {"r²SCAN+rVV10": 2.7, "rev-vdW-DF2": 2.35, "optB88-vdW": 2.45}, "log10_rate_constant_per_second": {"r²SCAN+rVV10": [-7.9, -2.1, 1.6], "rev-vdW-DF2": [-4.5, 0.6, 3.8], "optB88-vdW": [-5.5, -0.2, 3.2], "spread": [3.4, 2.7, 2.2]}}, "log10_share_of_sites_taken_if_it_did_not_react": {"r²SCAN+rVV10": [0.0, 0.0, 0.0], "rev-vdW-DF2": [0.0, 0.0, -0.2], "optB88-vdW": [0.0, 0.0, 0.0], "spread": [0.0, 0.0, 0.2]}}, "reactions": [{"equation": "MoO₂Cl₂ → MoO₂Cl* + Cl*", "note": "By r²SCAN+rVV10 at 400 °C its product mostly falls back, so its rate rests on the assumed further step, and would be higher if that is quicker.", "vibrations": "from the clean face and estimated", "over_its_transition_state_from_the_bound_molecule": {"log10_prefactor_per_second_at_400_C": 13.2, "arrhenius_activation_energy_eV_at_400_C": {"r²SCAN+rVV10": 1.41, "rev-vdW-DF2": 1.35, "optB88-vdW": 1.4}, "log10_rate_constant_per_second": {"r²SCAN+rVV10": [-0.3, 2.7, 4.6], "rev-vdW-DF2": [0.3, 3.1, 5.0], "optB88-vdW": [-0.2, 2.8, 4.7], "spread": [0.6, 0.4, 0.4]}}, "log10_reverse_rate_constant_per_second": {"r²SCAN+rVV10": [-1.8, 1.6, 3.7], "rev-vdW-DF2": [-1.6, 1.7, 3.8], "optB88-vdW": [-1.1, 2.1, 4.1], "spread": [0.7, 0.5, 0.4]}, "log10_rate_of_first_reaching_its_product_per_site_per_second": {"r²SCAN+rVV10": [-0.3, 2.7, 4.0], "rev-vdW-DF2": [0.3, 3.1, 4.0], "optB88-vdW": [-0.2, 2.8, 4.0], "spread": [0.6, 0.4, 0.0]}, "log10_rate_per_site_per_second": {"r²SCAN+rVV10": [-0.3, 1.1, 0.9], "rev-vdW-DF2": [0.2, 1.4, 1.0], "optB88-vdW": [-0.2, 0.7, 0.5], "spread": [0.5, 0.7, 0.5]}}]}}, "on_the_layer_with_one_molecule_missing": {"the_layer_alone": {"room_above_the_roomiest_site_Å": 4.0, "work_function_eV": 3.69, "dipole_e_Å": 0.97}, "binding": {"value": {"quantity": "adsorption energy of the whole precursor, which is negative where it binds", "eV": {"r²SCAN+rVV10": -5.19, "optB88-vdW": -4.61, "rev-vdW-DF2": -4.64}, "agreement": "The slab's 3 methods with dispersion agree on the sign, and span 0.58 eV, or 11% of r²SCAN+rVV10's value."}, "held_by": "bonding of its Mo to the face's Mo, bonding of its O to the face's Mo and bonding of its Cl to the face's Mo", "shortest_distances_Å": {"its O to the face's Mo": 2.05, "its Mo to the face's Mo": 2.35}, "height_of_its_Mo_above_the_undisturbed_layer's_highest_heavy_atom_Å": -0.3, "bader_charge_of_the_bound_molecule_e": -2.47}, "reactions": [{"sort": "scission of its Mo–Cl bond", "equation": "MoO₂Cl₂ → MoO₂Cl* + Cl*", "outcome": "No barrier to the change of bonds was calculated, since in the learned potential this path's top lay over 0.4 eV under the gas, and the precursor didn't stay whole at its start.", "values": [{"quantity": "reaction energy with all the products on the surface, from the layer and the gas apart", "eV": {"r²SCAN+rVV10": -5.2, "optB88-vdW": -4.61, "rev-vdW-DF2": -4.61}, "agreement": "The slab's 3 methods with dispersion agree on the sign, and span 0.59 eV, or 11% of r²SCAN+rVV10's value."}], "states": [{"state": "the products on the surface", "energy_eV": -5.2, "lengths_Å": {"Mo113–Cl116": 3.4, "Mo113–Mo81": 3.02, "Cl116–Mo80": 2.55}, "height_of_its_Mo_above_the_undisturbed_layer's_highest_heavy_atom_Å": -0.2, "bonded_neighbours_Å": {"Mo80": "N109 2.08, Cl116 2.55, 10 Mo at 2.66 to 3.13", "Mo81": "O115 2.16, Cl116 2.58, 11 Mo at 2.70 to 3.19", "Mo113": "O114 1.92, O115 2.06, Cl117 2.32, Mo76 2.35, Mo77 2.69, Mo81 3.02, Mo72 3.39", "Cl116": "Mo80 2.55, Mo81 2.58, Mo85 2.69"}, "bader_charges_e": {"Mo80": 0.48, "Mo81": 0.42, "Mo113": 1.21, "Cl116": -0.63}, "work_function_eV": 4.05, "dipole_e_Å": 0.66}], "positions_Å": {"the products on the surface": "Mo72 7.53 -1.02 12.71; Mo76 5.37 1.20 12.56; Mo77 4.96 -1.71 12.65; Mo80 3.02 3.25 12.66; Mo81 2.67 0.53 12.70; Mo82 2.20 -2.13 12.57; Mo85 0.44 2.61 12.73; Mo113 4.98 0.13 14.61; O114 6.20 -1.32 14.34; O115 3.39 -1.04 14.01; Cl116 2.16 2.04 14.73; Cl117 5.81 1.50 16.29"}}, {"sort": "the reaction of a pose as DFT relaxed it", "equation": "MoO₂Cl₂ → its products* (Mo–Cl parted)", "outcome": "A pose that the learned potential had reached from the gas, with springs keeping the precursor whole, reacted as DFT relaxed it. No barrier before that pose was searched for.", "values": [{"quantity": "reaction energy with all the products on the surface, from the layer and the gas apart", "eV": {"r²SCAN+rVV10": -5.38, "optB88-vdW": -4.8, "rev-vdW-DF2": -4.85}, "agreement": "The slab's 3 methods with dispersion agree on the sign, and span 0.58 eV, or 11% of r²SCAN+rVV10's value."}], "states": [{"state": "the products on the surface", "energy_eV": -5.38, "height_of_its_Mo_above_the_undisturbed_layer's_highest_heavy_atom_Å": -0.2, "bonded_neighbours_Å": {"Mo113": "O115 1.81, O114 1.91, Cl116 2.39, Mo81 2.56, Mo77 2.63, Mo76 2.79, Mo82 3.33"}, "bader_charges_e": {"Mo113": 1.27}, "work_function_eV": 3.76, "dipole_e_Å": 0.9}]}], "not_searched": ["No further reaction was searched, since in the learned potential the precursor reacts freely with the face itself."], "note_on_the_rates": "The bound precursor hardly leaves at these temperatures, so its metal is taken up however slowly it then reacts.", "rates": {"celsius": [250, 400, 550], "gas_pressure_Pa": 10, "log10_collisions_with_a_site_per_second": [4.2, 4.2, 4.1], "the_whole_molecule": {"vibrations": "estimated", "entropy_of_adsorption_J_per_mol_K_at_400_C_and_1_bar": -196, "desorption": {"log10_prefactor_per_second_at_400_C": 18.2, "arrhenius_activation_energy_eV_at_400_C": {"r²SCAN+rVV10": 5.08, "rev-vdW-DF2": 4.53, "optB88-vdW": 4.5}, "log10_rate_constant_per_second": {"r²SCAN+rVV10": [-30.8, -19.9, -13.0], "rev-vdW-DF2": [-25.5, -15.7, -9.6], "optB88-vdW": [-25.2, -15.5, -9.4], "spread": [5.6, 4.4, 3.6]}}, "log10_share_of_sites_taken_if_it_did_not_react": {"r²SCAN+rVV10": [0.0, 0.0, 0.0], "rev-vdW-DF2": [0.0, 0.0, 0.0], "optB88-vdW": [0.0, 0.0, 0.0], "spread": [0.0, 0.0, 0.0]}}, "reactions": [{"equation": "MoO₂Cl₂ → MoO₂Cl* + Cl*", "note": "No barrier was found on the path to its product, so its rate is an upper limit.", "vibrations": "from the clean face and estimated", "log10_chance_that_a_colliding_molecule_reacts_before_it_leaves": {"r²SCAN+rVV10": [0.0, 0.0, 0.0], "rev-vdW-DF2": [0.0, 0.0, 0.0], "optB88-vdW": [0.0, 0.0, 0.0], "spread": [0.0, 0.0, 0.0]}, "log10_rate_per_site_per_second_if_it_were_the_only_reaction": {"r²SCAN+rVV10": [4.2, 4.2, 4.1], "rev-vdW-DF2": [4.2, 4.2, 4.1], "optB88-vdW": [4.2, 4.2, 4.1], "spread": [0.0, 0.0, 0.0]}}, {"equation": "MoO₂Cl₂ → its products* (Mo–Cl parted)", "note": "No barrier was found on the path to its product, so its rate is an upper limit.", "vibrations": "estimated", "log10_chance_that_a_colliding_molecule_reacts_before_it_leaves": {"r²SCAN+rVV10": [0.0, 0.0, 0.0], "rev-vdW-DF2": [0.0, 0.0, 0.0], "optB88-vdW": [0.0, 0.0, 0.0], "spread": [0.0, 0.0, 0.0]}, "log10_rate_per_site_per_second_if_it_were_the_only_reaction": {"r²SCAN+rVV10": [4.2, 4.2, 4.1], "rev-vdW-DF2": [4.2, 4.2, 4.1], "optB88-vdW": [4.2, 4.2, 4.1], "spread": [0.0, 0.0, 0.0]}}]}}, "run_times": ["annealing of the layer with the learned potential PET-MAD and D3(BJ), 2 runs (112 to 120 atoms): 278 to 330 s each on 16 vCPUs (AMD EPYC).", "search for the precursor's poses on the layer with the learned potential PET-MAD and D3(BJ), 2 runs (117 to 125 atoms): 470 to 621 s each on 16 vCPUs (AMD EPYC, Intel Xeon).", "search for the precursor's reaction in the layer with the learned potential PET-MAD and D3(BJ), 2 runs (117 to 125 atoms): 1,692 to 1,888 s each on 16 vCPUs (AMD EPYC).", "r²SCAN+rVV10 relaxation of a molecule in the DFT code, with the learned potential PET-MAD choosing the steps (5 atoms): 22 s on 8 vCPUs (AMD EPYC).", "r²SCAN+rVV10 single point of a molecule in the DFT code, with a search for lower electronic states (5 atoms): 33 s on 8 vCPUs (AMD EPYC).", "r²SCAN+rVV10 relaxation, with the learned potential PET-MAD choosing the steps, 10 runs (112 to 125 atoms): 89 to 1,138 s each on 16 vCPUs (AMD EPYC, Intel Xeon).", "anneals by molecular dynamics, and relaxations with a learned potential, and not DFT, 4 runs (117 to 125 atoms): 140 to 189 s each on one shared H100.", "r²SCAN+rVV10 single point, with a search for lower electronic states, 9 runs (112 to 125 atoms): 781 to 4,351 s each on 16 vCPUs (AMD EPYC, Intel Xeon).", "r²SCAN+rVV10 search for a saddle in the DFT code, with the learned potential PET-MAD choosing the steps (125 atoms): 666 s on 16 vCPUs (Intel Xeon).", "rev-vdW-DF2 single point, with a search for lower electronic states, 8 runs (112 to 125 atoms): 397 to 1,334 s each on 16 vCPUs (AMD EPYC, Intel Xeon).", "optB88-vdW single point, with a search for lower electronic states, 8 runs (112 to 125 atoms): 444 to 1,476 s each on 16 vCPUs (AMD EPYC, Intel Xeon).", "rev-vdW-DF2 single point of a molecule in the DFT code, with a search for lower electronic states (5 atoms): 16 s on 8 vCPUs (AMD EPYC).", "optB88-vdW single point of a molecule in the DFT code, with a search for lower electronic states (5 atoms): 15 s on 8 vCPUs (AMD EPYC).", "rev-vdW-DF2 single point, with a search for lower electronic states (125 atoms): 635 s on 32 vCPUs (Intel Xeon).", "optB88-vdW single point, with a search for lower electronic states (125 atoms): 219 s on 32 vCPUs (AMD EPYC)."]}